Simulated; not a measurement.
{"material": "amorphous SiO₂/largely crystalline HfO₂ with an oxide layer of 75% Ga and 25% Sm", "family": "dipole layers between amorphous silica and largely crystalline hafnia", "design": {"dopant": "Ga", "codopant": "Sm", "share": 25}, "added_cations_1e14_per_cm2": {"Ga": 5.44, "Sm": 1.81}, "method": "Learned potentials made this structure. NEP89 quenched the two films, and PET-MAD relaxed them, and then, with every mass set to 25 u, melted the middle of the stack at 5000 K, held it at 3200 K for 4.5 ps, cooled it to 1400 K in 9 ps and then to 100 K, and relaxed it. r²SCAN in our DFT code at 500 eV (PAW, Γ point, dipole correction) then relaxed it for up to 12 steps, towards 0.12 eV/Å. Atoms tagged 0 stayed where the potentials put them, and those tagged 2 moved as one body. The undoped stacks' and crystalline oxides' values were calculated beforehand in our DFT code, with the same PAW files. A threshold shift is the vacuum step of a blank, which is the same stack with a layer of HfO₂, less this stack's. The learned potential is poor for open 4f shells, so it melted Y in place of Sm, and only the DFT relaxation tells the two apart. There Sm is trivalent, with its 4f electrons held in the core, so their levels are left out of the gap.", "check_against_measurements": "This method missed its check: for six elements, differences between mean shifts were 0.32 V off, where 0.25 was allowed and predicting no change gives 0.44. That supports a large change's direction, and not its size. The other quantities are unchecked. No measured shift was compared for Ga. No measured shift was compared for Sm.", "limits": "There is no silicon channel, gate metal or fixed charge, and the layer was put at the interface by hand. The potentials have no explicit long-range electrostatics. PET-MAD's energies favour large dipoles more than r²SCAN's do, so it probably exaggerates differences between layers. The slab's free faces can set its gap. The melt's height is fixed by an assumed volume for each oxide, which the added thickness mostly repeats.", "note": "This is one small glass. Its step scatters from glass to glass by 0.6 to 1.2 V, depending on the layer, so only the mean of many is a prediction. A state's shares are as our DFT code divides it among the atoms, and another division would give other shares.", "caution": "Some of these results are doubtful; see the notes after them.", "zero_of_the_shifts": "The blank only adds HfO₂ to HfO₂, which should shift nothing, yet its vacuum step lies 0.26 ± 0.05 V from that of the stack with no layer, for an unknown cause. So the zero of these shifts is unsure by about that much, and those from the blank were mostly more negative than the measured ones. This layer's mean shift is negative from the blank and positive from the stack with no layer, so the calculation doesn't show which way it moves a threshold.", "threshold_shift_of_all_cells_V": {"mean": -0.118, "standard_error": 0.086, "cells": 127, "mean_from_the_stack_with_no_layer": 0.145}, "r2SCAN": {"vacuum_step_hafnia_less_silica_eV": -1.674, "slab_gap_eV": 4.058, "highest_filled_state_shares": {"O": 0.96, "Si": 0.0, "Hf": 0.02, "Sm": 0.01, "Ga": 0.02}, "lowest_empty_state_shares": {"O": 0.44, "Si": 0.01, "Hf": 0.5, "Sm": 0.01, "Ga": 0.05}, "threshold_shift_V": 0.408, "largest_force_left_eV_per_angstrom": 0.072, "dopants": {"Ga": {"effective_coordination_number": 3.86, "oxygen_bond_angstrom": 1.857, "share_of_its_oxygens_on_Si": 0.38, "share_of_its_oxygens_on_Hf": 0.57}, "Sm": {"effective_coordination_number": 5.87, "oxygen_bond_angstrom": 2.353, "share_of_its_oxygens_on_Si": 0.46, "share_of_its_oxygens_on_Hf": 0.38}}, "Si_O_Si_bridges": 42, "oxygens_on_one_Si": 12, "O_O_bonds": 0}, "structure_from_the_learned_potentials": {"cell_angstrom": [10.5, 10.5, 29.0], "elements": "O O Si O O O O O O Si Si O Si Si Si O O O Si O O O Si O O O Si Si O O Si O O O Si O Si O O Si O O O O O Si O Si O Si Si O O Si Si Si O O O O O Si O O O O Si Si O O O O Hf O O Hf Hf O O Hf O O O Hf O O O O O O O O O Hf O O O Hf Hf O O Hf O Hf O O Hf O Hf O Hf O O O Hf O Hf Hf O O O O O Hf Hf O Hf Hf Hf Hf O O O O O O Hf O O O O Hf O O Sm Ga O O Ga O Ga O O O O Sm Ga O O Ga O O Ga O", "tags": "01111011100000101111101111100001011011100010001001100011011011101101010121122121111122211211222211222111122221212111122222112112111111221122222211111111111111111111", "positions_angstrom": [[4.499, 5.243, 8.284], [1.825, 2.54, 10.036], [5.82, 4.494, 12.454], [6.529, 8.645, 12.132], [1.43, 8.526, 11.04], [5.368, 9.921, 8.114], [6.987, 4.935, 13.456], [10.233, 0.118, 10.422], [10.223, 4.837, 13.674], [0.792, 3.009, 8.935], [7.914, 2.068, 6.66], [8.447, 5.785, 8.794], [2.76, 0.124, 5.92], [0.438, 2.083, 6.15], [9.143, 6.536, 10.072], [2.792, 8.955, 5.507], [1.251, 6.82, 13.215], [9.811, 7.978, 9.635], [0.593, 5.545, 12.427], [7.937, 6.812, 11.106], [9.357, 8.795, 12.049], [0.823, 3.657, 5.765], [3.061, 8.305, 10.896], [5.768, 1.128, 10.073], [7.915, 10.317, 14.603], [7.965, 1.253, 11.247], [2.509, 3.274, 11.295], [3.788, 9.513, 8.308], [1.086, 4.467, 8.216], [6.609, 2.054, 5.655], [2.963, 7.455, 6.338], [3.486, 6.797, 10.371], [4.731, 3.863, 6.03], [6.056, 2.937, 12.013], [4.355, 5.426, 9.987], [4.02, 1.155, 5.502], [4.142, 4.987, 14.926], [10.267, 5.795, 11.032], [3.86, 8.693, 12.289], [8.201, 5.135, 7.337], [9.337, 1.757, 5.907], [6.716, 5.608, 6.768], [9.148, 2.362, 15.328], [8.079, 3.522, 7.365], [2.84, 0.066, 7.539], [6.01, 0.874, 8.53], [5.626, 5.386, 11.044], [5.057, 2.26, 6.188], [9.622, 5.495, 6.567], [9.524, 1.557, 10.861], [6.37, 1.439, 11.536], [3.342, 8.028, 7.815], [1.396, 0.926, 5.46], [5.08, 5.308, 6.755], [2.135, 1.168, 13.544], [7.957, 7.928, 12.261], [7.493, 1.018, 7.851], [2.767, 2.055, 12.337], [5.085, 6.311, 15.293], [1.676, 6.366, 6.354], [3.662, 4.057, 10.499], [5.281, 9.36, 12.886], [9.829, 2.7, 9.703], [4.261, 6.503, 5.957], [3.524, 9.475, 9.887], [8.117, 7.435, 13.802], [0.707, 5.04, 6.704], [10.382, 9.037, 10.772], [0.707, 1.94, 7.732], [2.611, 5.253, 15.282], [5.08, 1.998, 7.801], [5.574, 0.431, 12.545], [9.189, 4.777, 22.001], [5.332, 10.315, 19.843], [4.39, 8.222, 17.512], [3.937, 2.19, 23.106], [7.437, 2.191, 23.108], [3.774, 0.202, 17.607], [5.686, 6.139, 23.482], [2.336, 9.066, 17.721], [2.137, 2.711, 16.72], [7.205, 10.005, 17.678], [9.081, 7.51, 19.38], [9.078, 9.067, 17.975], [0.433, 8.914, 21.725], [9.19, 3.335, 23.53], [3.937, 8.913, 21.722], [2.432, 7.653, 19.267], [2.188, 10.259, 19.836], [3.941, 6.191, 21.523], [6.92, 5.68, 17.583], [3.275, 0.941, 14.66], [7.431, 8.912, 21.724], [9.182, 10.026, 22.008], [7.435, 6.193, 21.523], [9.182, 0.891, 23.481], [7.464, 2.986, 17.626], [2.375, 3.964, 18.292], [5.685, 10.029, 22.011], [7.441, 3.663, 21.715], [2.186, 3.332, 23.524], [4.008, 1.754, 16.247], [4.354, 2.666, 18.352], [5.768, 4.052, 17.838], [10.288, 2.554, 18.101], [0.437, 6.194, 21.522], [5.69, 4.779, 22.0], [5.686, 0.894, 23.487], [0.434, 7.436, 23.111], [9.506, 10.251, 19.685], [3.935, 7.437, 23.111], [3.931, 5.267, 17.988], [9.181, 8.581, 23.536], [5.764, 4.952, 19.824], [0.567, 6.59, 19.312], [2.19, 5.192, 19.961], [7.481, 6.296, 19.422], [0.435, 2.19, 23.105], [2.185, 6.137, 23.478], [3.939, 3.661, 21.713], [2.185, 0.89, 23.478], [0.433, 0.942, 21.522], [4.806, 3.815, 15.938], [0.517, 1.052, 19.423], [7.432, 7.437, 23.112], [0.944, 5.355, 17.787], [0.383, 1.652, 16.33], [2.185, 10.024, 22.006], [7.709, 1.003, 16.122], [4.119, 6.566, 19.451], [8.303, 7.859, 16.501], [9.284, 4.999, 16.316], [1.014, 2.054, 14.396], [9.13, 4.925, 19.544], [3.943, 0.942, 21.524], [2.185, 8.58, 23.534], [3.78, 1.076, 19.478], [5.841, 1.377, 15.929], [7.432, 0.943, 21.525], [0.437, 3.662, 21.711], [5.682, 8.584, 23.54], [2.189, 4.776, 22.0], [9.186, 6.139, 23.48], [5.688, 3.337, 23.526], [7.477, 5.939, 15.316], [9.049, 3.985, 17.843], [9.52, 0.128, 16.723], [4.421, 4.571, 13.368], [5.733, 9.242, 18.418], [1.665, 4.413, 12.05], [1.447, 8.579, 13.973], [2.112, 2.406, 19.617], [2.525, 8.355, 15.656], [1.502, 10.218, 13.219], [0.012, 8.259, 15.041], [0.624, 6.072, 15.597], [8.777, 8.789, 14.935], [1.227, 0.294, 17.62], [5.911, 7.631, 19.469], [4.358, 7.978, 15.597], [0.491, 8.123, 17.833], [10.143, 2.159, 12.21], [9.952, 2.994, 13.761], [5.223, 9.073, 14.47]]}, "structure_after_r2SCAN": {"cell_angstrom": [10.5, 10.5, 29.0], "elements": "O O Si O O O O O O Si Si O Si Si Si O O O Si O O O Si O O O Si Si O O Si O O O Si O Si O O Si O O O O O Si O Si O Si Si O O Si Si Si O O O O O Si O O O O Si Si O O O O Hf O O Hf Hf O O Hf O O O Hf O O O O O O O O O Hf O O O Hf Hf O O Hf O Hf O O Hf O Hf O Hf O O O Hf O Hf Hf O O O O O Hf Hf O Hf Hf Hf Hf O O O O O O Hf O O O O Hf O O Sm Ga O O Ga O Ga O O O O Sm Ga O O Ga O O Ga O", "tags": "01111011100000101111101111100001011011100010001001100011011011101101010121122121111122211211222211222111122221212111122222112112111111221122222211111111111111111111", "positions_angstrom": [[4.499, 5.243, 8.284], [1.9, 2.54, 9.964], [6.018, 4.523, 12.275], [6.556, 8.704, 11.938], [1.484, 8.561, 10.989], [5.368, 9.921, 8.114], [7.258, 4.914, 13.192], [10.335, 0.17, 10.271], [10.333, 4.98, 13.549], [0.792, 3.009, 8.935], [7.914, 2.068, 6.66], [8.447, 5.785, 8.794], [2.76, 0.124, 5.92], [0.438, 2.083, 6.15], [9.232, 6.58, 9.985], [2.792, 8.955, 5.507], [1.559, 6.829, 13.006], [9.905, 8.011, 9.509], [0.747, 5.607, 12.291], [8.039, 6.888, 11.012], [9.395, 8.924, 11.878], [0.823, 3.657, 5.765], [3.117, 8.322, 10.88], [5.774, 1.098, 10.066], [8.226, 10.424, 14.4], [8.032, 1.205, 11.158], [2.62, 3.284, 11.19], [3.788, 9.513, 8.308], [1.086, 4.467, 8.216], [6.609, 2.054, 5.655], [2.963, 7.455, 6.338], [3.569, 6.83, 10.371], [4.731, 3.863, 6.03], [6.177, 2.963, 11.861], [4.435, 5.473, 9.942], [4.02, 1.155, 5.502], [4.459, 5.044, 14.781], [10.394, 5.866, 10.918], [3.891, 8.719, 12.313], [8.201, 5.135, 7.337], [9.337, 1.757, 5.907], [6.716, 5.608, 6.768], [9.476, 2.454, 15.209], [8.079, 3.522, 7.365], [2.84, 0.066, 7.539], [6.01, 0.874, 8.53], [5.77, 5.42, 10.891], [5.057, 2.26, 6.188], [9.622, 5.495, 6.567], [9.584, 1.549, 10.815], [6.455, 1.445, 11.473], [3.342, 8.028, 7.815], [1.396, 0.926, 5.46], [5.08, 5.308, 6.755], [2.384, 1.245, 13.395], [8.017, 8.048, 12.104], [7.493, 1.018, 7.851], [3.04, 2.095, 12.191], [5.422, 6.354, 15.1], [1.676, 6.366, 6.354], [3.746, 4.119, 10.453], [5.381, 9.412, 12.808], [9.854, 2.752, 9.715], [4.261, 6.503, 5.957], [3.579, 9.5, 9.895], [8.218, 7.592, 13.639], [0.707, 5.04, 6.704], [10.456, 9.092, 10.633], [0.707, 1.94, 7.732], [2.951, 5.321, 15.195], [5.08, 1.998, 7.801], [5.656, 0.485, 12.521], [9.617, 4.869, 21.761], [5.762, 10.403, 19.611], [4.726, 8.243, 17.362], [4.366, 2.282, 22.867], [7.866, 2.283, 22.869], [4.197, 0.244, 17.382], [6.115, 6.231, 23.242], [2.7, 9.133, 17.515], [2.522, 2.766, 16.517], [7.581, 10.045, 17.446], [9.485, 7.582, 19.146], [9.476, 9.135, 17.732], [0.862, 9.005, 21.485], [9.618, 3.427, 23.291], [4.365, 9.005, 21.482], [2.793, 7.734, 19.069], [2.607, 10.33, 19.598], [4.369, 6.283, 21.283], [7.282, 5.75, 17.372], [3.492, 0.961, 14.531], [7.86, 9.004, 21.484], [9.61, 10.117, 21.768], [7.863, 6.285, 21.283], [9.611, 0.983, 23.241], [7.831, 3.032, 17.497], [2.771, 4.034, 18.067], [6.113, 10.121, 21.772], [7.87, 3.754, 21.475], [2.614, 3.424, 23.285], [4.378, 1.8, 16.032], [4.75, 2.722, 18.122], [6.152, 4.118, 17.644], [10.684, 2.61, 17.914], [0.866, 6.285, 21.282], [6.118, 4.871, 21.76], [6.114, 0.986, 23.248], [0.862, 7.528, 22.872], [9.927, 10.319, 19.464], [4.364, 7.529, 22.871], [4.326, 5.34, 17.77], [9.61, 8.673, 23.296], [6.169, 5.03, 19.601], [0.967, 6.666, 19.11], [2.635, 5.276, 19.737], [7.88, 6.378, 19.188], [0.864, 2.282, 22.865], [2.613, 6.229, 23.238], [4.368, 3.753, 21.473], [2.614, 0.982, 23.238], [0.862, 1.034, 21.282], [5.171, 3.878, 15.746], [0.932, 1.121, 19.199], [7.86, 7.529, 22.872], [1.316, 5.4, 17.642], [0.751, 1.733, 16.125], [2.613, 10.116, 21.766], [8.056, 1.067, 15.939], [4.505, 6.655, 19.207], [8.765, 7.915, 16.276], [9.671, 5.023, 16.212], [1.319, 2.232, 14.198], [9.514, 4.989, 19.378], [4.371, 1.034, 21.284], [2.613, 8.672, 23.294], [4.192, 1.144, 19.247], [6.215, 1.512, 15.647], [7.861, 1.035, 21.285], [0.866, 3.754, 21.471], [6.111, 8.676, 23.3], [2.617, 4.868, 21.76], [9.614, 6.231, 23.24], [6.116, 3.429, 23.286], [7.867, 5.9, 15.074], [9.426, 4.01, 17.707], [9.906, 0.201, 16.512], [4.651, 4.639, 13.217], [6.104, 9.304, 18.196], [1.689, 4.343, 11.962], [1.814, 8.645, 13.696], [2.527, 2.472, 19.392], [2.826, 8.379, 15.467], [1.7, 10.338, 13.055], [0.323, 8.396, 14.696], [0.951, 6.273, 15.489], [9.092, 8.893, 14.683], [1.626, 0.359, 17.388], [6.319, 7.711, 19.254], [4.649, 7.963, 15.456], [0.88, 8.147, 17.553], [10.214, 2.084, 12.179], [10.201, 3.111, 13.616], [5.461, 9.13, 14.378]]}, "notes_on_the_results": {"known_limit": "Where our DFT code holds a lanthanide's 4f shell in the core, it uses pslibrary's PAW files with an added f projector. That projector was set by agreement with VASP, so a repeat in VASP isn't wholly independent. "}, "run_times": ["melt and quench of 2 cells with the learned potential PET-MAD, 64 runs (164 atoms): 2,119 to 5,181 s each on 4 vCPUs (AMD EPYC, Intel Xeon).", "r²SCAN relaxation in our DFT code, 128 runs (164 atoms): 123 to 855 s each on 16 vCPUs (AMD EPYC, Intel Xeon).", "HSE06 single point in our DFT code, 4 runs (164 atoms): 440 to 937 s each on 16 vCPUs (AMD EPYC, Intel Xeon)."]}